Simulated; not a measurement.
{"formula": "K2Pt(NO2)4Br2", "space_group": "P2_1/c", "property": "spin–orbit splittings at the band edges", "method": {"name": "r²SCAN with spin–orbit coupling", "program": "dft", "known_error": "In our tests on 11 semiconductors with no atom heavier than tellurium, r²SCAN's split-off energies were typically 5% under the measured ones (in Carrier and Wei, arXiv:cond-mat/0403409), while its gaps are usually too narrow, and its spin splittings have had only one test against measurement (Sakano et al., arXiv:1205.3005)."}, "notes": ["The bands, and so the gap, were made self-consistent with spin–orbit coupling, with no atom moved.", "The crystal has an inversion, which with time reversal keeps every level twofold, so no band's spins are split.", "Coordinates of k are in the reciprocal axes of the conventional cell.", "The remaining notes are on the crystal's structure and ground state.", "In our tests on compounds of Rh, Ir, Pd, Pt or Au with oxygen or a halogen, the gap in r²SCAN was typically 30 to 50% narrower than HSE06's, which may itself be too wide."], "structure": {"cell": {"a": 7.34, "b": 9.383, "c": 9.502, "beta": 118.53}, "sites": [["K", "4e", 0.322, 0.0365, 0.654], ["Pt", "2a", 0, 0, 0], ["N", "4e", 0.1161, 0.0332, 0.2466], ["N", "4e", 0.1517, 0.6965, 0.5339], ["Br", "4e", 0.2996, 0.1275, 0.0055], ["O", "4e", 0.0045, 0.5737, 0.2071], ["O", "4e", 0.055, 0.7051, 0.9451], ["O", "4e", 0.3, 0.0131, 0.3392], ["O", "4e", 0.331, 0.7102, 0.64]], "relaxed_in": "r²SCAN", "starting_structure": "a calculated one from the Materials Cloud three-dimensional crystals database, as copied in the data set Massive Atomic Diversity"}, "values": {"r²SCAN_gap_without_the_coupling_eV": 2.2, "r²SCAN_gap_with_the_coupling_eV": 2.17, "valence_top_at": "near k = (0.5, 0, −0.46)", "conduction_bottom_at": "Γ", "valence_spin_splitting_meV": 0, "valence_spin_splitting_coefficient_α_eV_Å": 0, "conduction_spin_splitting_meV": 0, "conduction_spin_splitting_coefficient_α_eV_Å": 0}, "ground_state": {"method": "r²SCAN", "program": "dft", "energy_above_hull_meV_per_atom": 21, "magnetic_order": "none"}, "notes_on_the_results": {"notes": ["Without the coupling, neither edge is a threefold level that lies clear of the other bands, so no split-off energy is given."]}, "run_times": {"this_property": ["r²SCAN+SOC single point with band energies (34 atoms, 20 k-points, with a search for the band edges over many further k-points): 38 s on 16 vCPUs (AMD EPYC)."]}}